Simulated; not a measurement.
{"series": "Ions by the loss of iPr from AlHₙ(iPr), in the gas", "what_changes": "the number of H ligands, n", "about": "These values are gathered from the members' own records, and the series may have further members that aren't given here. A pair of members is compared in the methods that have both. The methods disagree on it if two put it in opposite orders, each by more than any stated margin, and it's otherwise too close to tell if one is within that margin. Signs are counted likewise. A percentage is null where the mean size is within the margin. Agreement between methods doesn't show that they're right.", "quantities": [{"quantity": "the threshold at 0 K of dissociative attachment, with the electron on what is lost, in eV", "methods_and_checks": ["A threshold is the least energy that an electron has to bring for the parts at rest, with no barrier or resonance calculated, and a negative one means that the step gives out energy. Single points in PySCF, in a triple-zeta basis with diffuse functions (quadruple zeta for CCSD(T)), on ωB97X-D3(BJ) structures, with a shared spin–orbit shift and, unless the value is vertical, zero-point energy. A member may never have been made. Each ion has the lowest form that any start reached. Other isomers weren't searched for, and may lie lower. Thresholds of attachment aren't checked against measurements."], "members": [{"member": "e⁻ + Al(iPr) → Al + iPr⁻", "ωB97M-V": 2.9, "PBE0-D3(BJ)": 2.82, "r²SCAN-D4": 2.68, "B2GP-PLYP-D3(BJ)": 2.87, "CCSD(T)": 2.82}, {"member": "e⁻ + AlH(iPr) → AlH + iPr⁻", "ωB97M-V": 1.67, "PBE0-D3(BJ)": 1.99, "r²SCAN-D4": 2.03, "B2GP-PLYP-D3(BJ)": 1.88, "CCSD(T)": 1.72}, {"member": "e⁻ + AlH2(iPr) → AlH2 + iPr⁻", "ωB97M-V": 3.38, "PBE0-D3(BJ)": 3.23, "r²SCAN-D4": 3.1, "B2GP-PLYP-D3(BJ)": 3.31, "CCSD(T)": 3.28}], "agreement": {"margin": 0.05, "all methods": {"on_each_member's_sign": {"agree": 3, "disagree": 0}, "on_each_pair's_order": {"agree": 3, "disagree": 0}}, "PBE0-D3(BJ) against ωB97M-V": {"on_each_member's_sign": {"agree": 3, "disagree": 0}, "on_each_pair's_order": {"agree": 3, "disagree": 0}, "mean_difference": 0.03, "mean_absolute_difference_as_percent_of_the_mean_size": 6.9, "mean_absolute_difference_in_changes_between_members_as_percent_of_their_mean_size": 27.5}, "r²SCAN-D4 against ωB97M-V": {"on_each_member's_sign": {"agree": 3, "disagree": 0}, "on_each_pair's_order": {"agree": 3, "disagree": 0}, "mean_difference": -0.0467, "mean_absolute_difference_as_percent_of_the_mean_size": 10.8, "mean_absolute_difference_in_changes_between_members_as_percent_of_their_mean_size": 37.4}, "B2GP-PLYP-D3(BJ) against ωB97M-V": {"on_each_member's_sign": {"agree": 3, "disagree": 0}, "on_each_pair's_order": {"agree": 3, "disagree": 0}, "mean_difference": 0.0367, "mean_absolute_difference_as_percent_of_the_mean_size": 3.9, "mean_absolute_difference_in_changes_between_members_as_percent_of_their_mean_size": 16.4}, "CCSD(T) against ωB97M-V": {"on_each_member's_sign": {"agree": 3, "disagree": 0}, "on_each_pair's_order": {"agree": 3, "disagree": 0}, "mean_difference": -0.0433, "mean_absolute_difference_as_percent_of_the_mean_size": 2.9, "mean_absolute_difference_in_changes_between_members_as_percent_of_their_mean_size": 8.8}}}, {"quantity": "the threshold at 0 K of dissociative ionisation, in eV", "methods_and_checks": ["A threshold is the least energy that an electron has to bring for the parts at rest, with no barrier or resonance calculated, and a negative one means that the step gives out energy. Single points in PySCF, in a triple-zeta basis with diffuse functions (quadruple zeta for CCSD(T)), on ωB97X-D3(BJ) structures, with a shared spin–orbit shift and, unless the value is vertical, zero-point energy. A member may never have been made. Each ion has the lowest form that any start reached. Other isomers weren't searched for, and may lie lower. The check that follows covers only the members that are marked as within it. On 16 measured thresholds of dissociative ionisation (of halomethanes, three hydrides and three carbonyls), ωB97M-V is off by a mean of 0.25 eV (2.1%), which passes the limit of 3% that was set beforehand, as do its trends."], "members": [{"member": "e⁻ + Al(iPr) → Al⁺ + iPr + 2 e⁻", "ωB97M-V": 8.27, "PBE0-D3(BJ)": 8.5, "r²SCAN-D4": 8.42, "B2GP-PLYP-D3(BJ)": 8.4, "CCSD(T)": 8.56}, {"member": "e⁻ + AlH(iPr) → AlH⁺ + iPr + 2 e⁻", "ωB97M-V": 9.58, "PBE0-D3(BJ)": 9.71, "r²SCAN-D4": 9.62, "B2GP-PLYP-D3(BJ)": 9.63, "CCSD(T)": 9.78}, {"member": "e⁻ + AlH2(iPr) → AlH2⁺ + iPr + 2 e⁻", "ωB97M-V": 10.05, "PBE0-D3(BJ)": 10.04, "r²SCAN-D4": 9.96, "B2GP-PLYP-D3(BJ)": 10.02, "CCSD(T)": 10.15}], "agreement": {"margin": 0.05, "all methods": {"on_each_member's_sign": {"agree": 3, "disagree": 0}, "on_each_pair's_order": {"agree": 3, "disagree": 0}}, "PBE0-D3(BJ) against ωB97M-V": {"on_each_member's_sign": {"agree": 3, "disagree": 0}, "on_each_pair's_order": {"agree": 3, "disagree": 0}, "mean_difference": 0.117, "mean_absolute_difference_as_percent_of_the_mean_size": 1.3, "mean_absolute_difference_in_changes_between_members_as_percent_of_their_mean_size": 13.5}, "r²SCAN-D4 against ωB97M-V": {"on_each_member's_sign": {"agree": 3, "disagree": 0}, "on_each_pair's_order": {"agree": 3, "disagree": 0}, "mean_difference": 0.0333, "mean_absolute_difference_as_percent_of_the_mean_size": 1.0, "mean_absolute_difference_in_changes_between_members_as_percent_of_their_mean_size": 13.5}, "B2GP-PLYP-D3(BJ) against ωB97M-V": {"on_each_member's_sign": {"agree": 3, "disagree": 0}, "on_each_pair's_order": {"agree": 3, "disagree": 0}, "mean_difference": 0.05, "mean_absolute_difference_as_percent_of_the_mean_size": 0.8, "mean_absolute_difference_in_changes_between_members_as_percent_of_their_mean_size": 9.0}, "CCSD(T) against ωB97M-V": {"on_each_member's_sign": {"agree": 3, "disagree": 0}, "on_each_pair's_order": {"agree": 3, "disagree": 0}, "mean_difference": 0.197, "mean_absolute_difference_as_percent_of_the_mean_size": 2.1, "mean_absolute_difference_in_changes_between_members_as_percent_of_their_mean_size": 10.7}}}, {"quantity": "the threshold at 0 K of dissociative attachment, with the electron on what remains, in eV", "methods_and_checks": ["A threshold is the least energy that an electron has to bring for the parts at rest, with no barrier or resonance calculated, and a negative one means that the step gives out energy. Single points in PySCF, in a triple-zeta basis with diffuse functions (quadruple zeta for CCSD(T)), on ωB97X-D3(BJ) structures, with a shared spin–orbit shift and, unless the value is vertical, zero-point energy. A member may never have been made. Each ion has the lowest form that any start reached. Other isomers weren't searched for, and may lie lower. Thresholds of attachment aren't checked against measurements."], "members": [{"member": "e⁻ + Al(iPr) → Al⁻ + iPr", "ωB97M-V": 2.29, "PBE0-D3(BJ)": 1.91, "r²SCAN-D4": 1.67, "B2GP-PLYP-D3(BJ)": 2.21, "CCSD(T)": 2.16}, {"member": "e⁻ + AlH(iPr) → AlH⁻ + iPr", "ωB97M-V": 1.33, "PBE0-D3(BJ)": 1.25, "r²SCAN-D4": 1.18, "B2GP-PLYP-D3(BJ)": 1.41, "CCSD(T)": 1.29}, {"member": "e⁻ + AlH2(iPr) → AlH2⁻ + iPr", "ωB97M-V": 1.97, "PBE0-D3(BJ)": 1.83, "r²SCAN-D4": 1.75, "B2GP-PLYP-D3(BJ)": 2.03, "CCSD(T)": 1.93}], "agreement": {"margin": 0.05, "all methods": {"on_each_member's_sign": {"agree": 3, "disagree": 0}, "on_each_pair's_order": {"agree": 2, "disagree": 1}}, "PBE0-D3(BJ) against ωB97M-V": {"on_each_member's_sign": {"agree": 3, "disagree": 0}, "on_each_pair's_order": {"agree": 3, "disagree": 0}, "mean_difference": -0.2, "mean_absolute_difference_as_percent_of_the_mean_size": 10.7, "mean_absolute_difference_in_changes_between_members_as_percent_of_their_mean_size": 31.3}, "r²SCAN-D4 against ωB97M-V": {"on_each_member's_sign": {"agree": 3, "disagree": 0}, "on_each_pair's_order": {"agree": 2, "disagree": 1}, "mean_difference": -0.33, "mean_absolute_difference_as_percent_of_the_mean_size": 17.7, "mean_absolute_difference_in_changes_between_members_as_percent_of_their_mean_size": 49.0}, "B2GP-PLYP-D3(BJ) against ωB97M-V": {"on_each_member's_sign": {"agree": 3, "disagree": 0}, "on_each_pair's_order": {"agree": 3, "disagree": 0}, "mean_difference": 0.02, "mean_absolute_difference_as_percent_of_the_mean_size": 3.9, "mean_absolute_difference_in_changes_between_members_as_percent_of_their_mean_size": 16.7}, "CCSD(T) against ωB97M-V": {"on_each_member's_sign": {"agree": 3, "disagree": 0}, "on_each_pair's_order": {"agree": 3, "disagree": 0}, "mean_difference": -0.07, "mean_absolute_difference_as_percent_of_the_mean_size": 3.8, "mean_absolute_difference_in_changes_between_members_as_percent_of_their_mean_size": 9.4}}}]}